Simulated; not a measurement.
{"formula": "C10H11NO8Zn", "space_group": "P2_1", "property": "relaxed structure and formation energy", "method": {"name": "r²SCAN+rVV10", "program": "dft", "known_error": "On molecular and organic crystals with hydrogen in our tests, none with a Hubbard U, it put 14 formation energies 0.1 eV per atom below their measured enthalpies, and made volumes 5% too small, on average. Its competing phases and elements may have used one too. Put on one zero, their energies agreed within 0.13 meV per atom in nine of ten, but about one magnetic run in fifty ended in another state."}, "notes": ["DFT took every step of the relaxation. No distortion of lower symmetry was looked for, except any that an order of spins or orbitals brings, so the crystal may be unstable against one.", "The hull is built from a list of measured and predicted phases of these elements, in the same method. Most of those were relaxed by a learned potential and then loosely by DFT, which in a few left the potential's cell as it was.", "The formation energy leaves out zero-point energy, which matters with so much hydrogen, and in our tests those of compounds rich in N–H bonds lay 0.06 to 0.19 eV per atom below their measured enthalpies.", "An organic compound can lie far above the hull and still keep, since its bonds change only over high barriers.", "The groups are judged by their atoms' distances, and leave out bonds to metals.", "A label such as H1 counts that element's sites, in the structure's order.", "The formation energy is relative to N₂ molecules, H₂ molecules, hcp Zn, graphite and O₂ molecules.", "Our list of phases has no other structure of this formula, so none was compared.", "The gap in r²SCAN+rVV10 is typically 20 to 30% too narrow, by our tests."], "structure": {"cell": {"a": 4.842, "b": 9.745, "c": 11.302, "beta": 95.07}, "sites": [["N", "2a", 0.1843, 0.0073, 0.2777], ["H", "2a", 0.0337, 0.1355, 0.7027], ["H", "2a", -0.0175, -0.0075, 0.2454], ["H", "2a", 0.0192, 0.0921, 0.0603], ["H", "2a", 0.1151, 0.2576, 0.6261], ["H", "2a", 0.0394, 0.9662, 0.4425], ["H", "2a", 0.1663, 0.3855, 0.3889], ["H", "2a", 0.2255, 0.1206, 0.4398], ["H", "2a", 0.5021, 0.0711, 0.677], ["H", "2a", 0.3499, 0.5493, 0.2008], ["H", "2a", 0.3686, 0.6624, 0.6453], ["H", "2a", 0.3595, 0.9016, 0.9619], ["Zn", "2a", 0.3457, 0.805, 0.2365], ["C", "2a", 0.0938, 0.8651, 0.7491], ["C", "2a", 0.1804, 0.295, 0.92], ["C", "2a", 0.2033, 0.1441, 0.0995], ["C", "2a", 0.2181, 0.0149, 0.4075], ["C", "2a", 0.3213, 0.248, 0.0359], ["C", "2a", 0.3129, 0.1119, 0.2144], ["C", "2a", 0.3365, 0.7856, 0.8003], ["C", "2a", 0.4553, 0.6826, 0.7353], ["C", "2a", 0.4479, 0.8186, 0.9143], ["C", "2a", 0.5261, 0.4378, 0.5409], ["O", "2a", 0.009, 0.8322, 0.6384], ["O", "2a", -0.0163, 0.9544, 0.8054], ["O", "2a", 0.0442, 0.7048, 0.3522], ["O", "2a", 0.0727, 0.7637, 0.0987], ["O", "2a", 0.312, 0.3677, 0.8509], ["O", "2a", 0.4203, 0.3499, 0.6055], ["O", "2a", 0.4327, 0.465, 0.4367], ["O", "2a", 0.4947, 0.6067, 0.2412]], "relaxed_in": "r²SCAN+rVV10", "before_relaxation": {"source": "a measured one from the Crystallography Open Database", "space_group": "P2_1", "cell": {"a": 4.896, "b": 10.063, "c": 11.301, "beta": 95.58}, "sites": [["N", "2a", 0.2023, 0, 0.2744], ["H", "2a", 0.0023, 0.1417, 0.6802], ["H", "2a", 0.023, 0.0052, 0.228], ["H", "2a", 0.0466, 0.0987, 0.0664], ["H", "2a", 0.0517, 0.2658, 0.6332], ["H", "2a", 0.0828, 0.9662, 0.4375], ["H", "2a", 0.123, 0.3661, 0.3884], ["H", "2a", 0.2499, 0.0986, 0.4304], ["H", "2a", 0.3651, 0.1021, 0.7293], ["H", "2a", 0.3671, 0.5655, 0.2625], ["H", "2a", 0.3681, 0.6511, 0.6614], ["H", "2a", 0.3967, 0.8918, 0.9467], ["Zn", "2a", 0.371, 0.8075, 0.2295], ["C", "2a", 0.1114, 0.8628, 0.7394], ["C", "2a", 0.1608, 0.2984, 0.9261], ["C", "2a", 0.1979, 0.145, 0.1015], ["C", "2a", 0.24, 0.0063, 0.4054], ["C", "2a", 0.3048, 0.2519, 0.0417], ["C", "2a", 0.318, 0.1077, 0.2136], ["C", "2a", 0.348, 0.7832, 0.7954], ["C", "2a", 0.4518, 0.6766, 0.7354], ["C", "2a", 0.468, 0.8209, 0.9068], ["C", "2a", 0.4991, 0.4343, 0.545], ["O", "2a", 0.0026, 0.8172, 0.6377], ["O", "2a", 0.0294, 0.9606, 0.788], ["O", "2a", 0.0855, 0.7116, 0.3535], ["O", "2a", 0.0887, 0.773, 0.0917], ["O", "2a", 0.2944, 0.366, 0.8554], ["O", "2a", 0.3975, 0.3495, 0.6095], ["O", "2a", 0.403, 0.4625, 0.4417], ["O", "2a", 0.4815, 0.6133, 0.2276]]}}, "values": {"formation_energy_eV_per_atom": -0.674, "energy_above_hull_meV_per_atom": 133, "cohesive_energy_eV_per_atom": 4.93, "band_gap_eV": 2.83, "gap_is_direct": true, "least_direct_gap_eV": 2.83, "density_g_per_cm3": 2.12, "volume_Å3_per_atom": 8.57, "magnetic_order": "none", "covalent_groups_of_non_metals_per_formula_unit": {"C10H7NO6": 1, "H2O": 2}, "dimensions_of_bonding": 2, "is_polar": true, "nearest_neighbours_Å": {"H–O": 0.97, "N–H": 1.02, "H–C": 1.08, "C–O": 1.23, "C–C": 1.39, "Zn–O": 1.99}, "neighbours": {"N": "1 H at 1.02 Å, 2 C at 1.42 and 1.46 Å (C–N–C 117°) and 1 Zn at 2.19 Å", "H1": "1 O at 0.97 Å, facing 1 O at 2.14 Å (O–H···O 150°)", "H2": "1 N at 1.02 Å, facing 1 O at 2.10 Å (N–H···O 148°)", "H3, H5, H7, H10 and H11": "1 C at 1.08 to 1.09 Å", "H4 and H9": "1 O at 0.98 Å, facing 1 O at 1.76 to 1.86 Å (O–H···O 153 to 173°)", "H6 and H8": "1 O at 0.99 to 1.02 Å, facing 1 O at 1.56 to 1.70 Å (O–H···O 159 to 177°)", "Zn": "5 O at 1.99 to 2.27 Å and 1 N at 2.19 Å [ZnO₅N octahedron, uneven bonds, angles 79 to 101°]", "C1, C2 and C10": "2 O at 1.23 to 1.32 Å (123 to 124° apart) and 1 C at 1.48 to 1.52 Å", "C3, C8 and C9": "1 H at 1.08 to 1.09 Å and 2 C at 1.39 to 1.40 Å (C–C–C 120°)", "C4": "2 H at 1.09 Å (107° apart), 1 N at 1.46 Å and 1 C at 1.52 Å (N–C–C 112°)", "C5 and C7": "3 C at 1.39 to 1.49 Å", "C6": "2 C at 1.39 Å and 1 N at 1.42 Å", "O1": "1 H at 1.02 Å and 1 C at 1.32 Å", "O2 and O7": "1 C at 1.23 to 1.25 Å", "O3 and O8": "2 H at 0.97 to 0.99 Å (101 to 105° apart) and 1 Zn at 2.06 to 2.27 Å", "O4, O5 and O6": "1 C at 1.26 to 1.27 Å and 1 Zn at 1.99 to 2.09 Å (C–O–Zn 115 to 131°)"}, "lowest_mixture_of_other_formulas": [{"formula": "(NH4)4(CO3)(HCO3)2·H2O", "space_group": "Fmm2", "share_of_atoms": 0.298, "formation_energy_eV_per_atom": -0.915, "structure_is_from": "the Materials Project"}, {"formula": "C", "share_of_atoms": 0.274}, {"formula": "H2O", "space_group": "R-3", "share_of_atoms": 0.266, "formation_energy_eV_per_atom": -1.067, "structure_is_from": "the Materials Project"}, {"formula": "ZnCO3", "space_group": "R-3c", "share_of_atoms": 0.105, "formation_energy_eV_per_atom": -1.623, "structure_is_from": "the Materials Project"}, {"formula": "Zn7(CO3)2(OH)10", "space_group": "C2/c", "share_of_atoms": 0.057, "formation_energy_eV_per_atom": -1.403, "structure_is_from": "the Materials Project"}], "energy_above_that_mixture_meV_per_atom": 133}, "measured": ["The calculation began from the structure of COD 7244146 (Rixson et al., CrystEngComm, 2022, doi:10.1039/D1CE01284C)."], "notes_on_the_results": {"notes": ["The strongest bonds, judged by their lengths, form layers, and the shortest contact between those is H–O at 1.56 Å. Between atoms other than H it is O–O at 2.58 Å.", "Started from a learned potential's guess instead, DFT ends with 36 of the 62 atoms over 0.15 Å from the places that are given, by up to 1.54 Å for H, in a cell that is strained by up to 3%. That is 103 meV higher for all 62 atoms together.", "No moments survive from a start with parallel spins.", "The band gap is direct, at a point near k = (0.5, 0.17, −0.5). The valence bands are as high at the zone-boundary point k = (0.5, 0.5, 0), to within 0.01 eV. The conduction bands are as low at the zone-boundary point k = (0.5, 0, −0.5), to within 0.01 eV. Here k is in the reciprocal axes of the conventional cell."]}, "run_times": {"relaxation_and_ground_state": ["The learned potential PET-MAD, first guess at the structure, which DFT may not use (62 atoms): 54 s on 4 vCPUs (AMD EPYC).", "r²SCAN+rVV10 single point, 3 runs (62 atoms): from 16 s (20 k-points, spin-polarised) to 34 s (84 k-points) on 16 vCPUs (AMD EPYC), summing to 78 s.", "r²SCAN+rVV10 relaxation, 4 runs (62 atoms): from 31 s (20 k-points, 6 steps) to 36 s (84 k-points, 2 steps) on 16 vCPUs (AMD EPYC), summing to 2.3 min.", "r²SCAN+rVV10 single point with band energies, 2 runs (62 atoms, 20 k-points): 27 s (bands at 36 k-points) and 52 s (bands at 76 k-points) on 16 vCPUs (AMD EPYC).", "Together these used 82 vCPU-minutes."]}}